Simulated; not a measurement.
{"formula": "ScNi2Si2", "space_group": "I4/mmm", "property": "phonon-limited electrical resistivity", "method": {"name": "Harmonic phonons and their coupling to the electrons by linear response in r²SCAN, without spin–orbit coupling, and then the Boltzmann equation, whose result our own script scales to the converged plasma energy", "program": "dft", "known_error": "In our tests it gave 0.35 to 1.6 times the measured resistivities of 37 compounds, and typically 0.85 times."}, "notes": ["The mesh of phonons stands for a supercell 11 Å wide. The electrons' smearing of 0.4 eV, with which the phonons were calculated, can hide a weak charge-density wave. For the sums over the Fermi surface, the phonons and their coupling were interpolated onto a much denser mesh.", "The resistivity that is given without an axis is the inverse of the conductivity's mean over directions, the mean free path is a mean too, and the plasma energy a root mean square.", "Spin fluctuations are left out, and if they are strong here they would add to the resistivity.", "In our tests on 20 superconductors, λ in r²SCAN was typically 1.5 times the value inferred from experiment."], "caution": "Some of these results are doubtful; see the notes after them.", "values": {"resistivity_300K_microohm_cm": 16, "resistivity_by_axis_300K_microohm_cm": {"a": 21, "c": 11}, "resistivity_rise_300K_percent_per_K": 0.39, "resistivity_77K_microohm_cm": 2.0, "resistivity_of_8nm_wire_along_best_of_three_axes_300K_microohm_cm": 18, "current_weighted_mean_free_path_300K_nm": 6.6, "drude_lifetime_300K_fs": 12, "electronic_thermal_conductivity_by_wiedemann_franz_300K_W_per_m_K": 46, "plasma_energy_eV": 5.1, "plasma_energy_by_axis_eV": {"a": 4.5, "c": 6.3}, "root_mean_square_fermi_speed_1e6_m_per_s": 0.45, "states_of_both_spins_at_fermi_level_per_eV_per_atom": 0.67, "electron_phonon_coupling_lambda": 0.35, "transport_electron_phonon_coupling": 0.4, "phonon_energy_below_which_half_of_the_transport_coupling_lies_meV": 21, "phonon_energy_below_which_half_of_the_resistivity_at_77K_lies_meV": 18}, "structure": {"cell": {"a": 3.794, "c": 9.527}, "sites": [["Sc", "2a", 0, 0, 0], ["Ni", "4d", 0, 0.5, 0.25], ["Si", "4e", 0, 0, 0.3782]], "relaxed_in": "r²SCAN", "starting_structure": "a calculated one from the Materials Project"}, "ground_state": {"method": "r²SCAN", "program": "dft", "energy_above_hull_meV_per_atom": 0, "magnetic_order": "none"}, "notes_on_the_results": {"notes": ["In μΩ cm, the resistivity is 1207 times the transport coupling, λ_tr, over the square of the plasma energy in eV, times 0.92 for how fully 300 K excites the phonons, and times 0.96 for the rest: the current favours the states that scatter least, and the bands change within kT of the Fermi level. The rise with temperature and the value at 77 K are by Ziman's formula, which at 77 K lay 10 to 80% above the full Boltzmann equation in our tests.", "The wire is a square one along c, the best of three directions at right angles, whose walls scatter every electron diffusely. Wires in other directions may differ: in our two tests on cubic metals, they gave up to 7% more in NiAl, and about twice as much in ReO₃.", "The mean free path isn't scaled to the converged plasma energy, and its convergence with the mesh for the Fermi surface wasn't checked. With an eighth of the points on the mesh for the Fermi surface, the resistivity comes out 3% higher, and changes by up to 4% along single directions, and the wire's differs by 1%. The full mesh's density of states is within 3% of the converged one. The phonons' own mesh wasn't refined. The phonons were calculated directly at none of the wavevectors that would double the primitive cell, so an instability there could be missed."]}, "run_times": {"this_property": ["r²SCAN single point, 2 runs (5 atoms): 3 s (147 k-points) and 8 s (1,600 k-points) on 4 vCPUs.", "r²SCAN relaxation (5 atoms, 576 k-points, 2 steps): 8 s on 4 vCPUs (Intel Xeon Platinum 8488C).", "r²SCAN DFPT electron–phonon coupling with its ground state, Boltzmann resistivity and Eliashberg equations (5 atoms, 9×9×9 k-mesh, 3×3×3 q-mesh, 22×22×22 fine k- and q-mesh): 14 min on 60 vCPUs (AMD EPYC).", "Together these used 14 vCPU-hours."]}}